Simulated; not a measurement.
{"formula": "Ca4Pd4Ge3", "space_group": "C2/c", "property": "electric field gradients and quadrupole couplings", "method": {"name": "r²SCAN", "program": "our DFT code", "known_error": "In our tests on 74 crystals, 83 quadrupole couplings of various elements lay typically 10% from the measured ones, and within 25% four times in five, though small ones can be far off."}, "notes": ["The gradients are for atoms at rest. Vzz is the tensor's principal value of largest size. A coupling is the size of eQVzz/h, for the isotope's tabulated quadrupole moment Q (Stone, IAEA, INDC(NDS)-0833, 2021). A site's number counts its element's sites in the structure's order."], "caution": "Some of these results are doubtful; see the notes after them.", "values": {"sites": {"Ca1": {"Vzz_1e21_V_per_m2": -2.17, "asymmetry": 0.83, "Vzz_axis": "at 35° to its shortest bond (to Pd)", "isotope": "43Ca", "quadrupole_coupling_size_MHz": 2.14, "highest_NQR_line_MHz": 0.425}, "Ca2": {"Vzz_1e21_V_per_m2": -2.0, "asymmetry": 0.49, "Vzz_axis": "at 44° to its shortest bond (to Pd)", "isotope": "43Ca", "quadrupole_coupling_size_MHz": 1.97, "highest_NQR_line_MHz": 0.412}, "Pd1": {"Vzz_1e21_V_per_m2": 13.7, "asymmetry": 0.28, "isotope": "105Pd", "quadrupole_coupling_size_MHz": 218, "highest_NQR_line_MHz": 64.5}, "Pd2": {"Vzz_1e21_V_per_m2": 8.57, "asymmetry": 0.46, "isotope": "105Pd", "quadrupole_coupling_size_MHz": 137, "highest_NQR_line_MHz": 39.5}, "Ge1": {"Vzz_1e21_V_per_m2": 3.46, "asymmetry": 0.66, "isotope": "73Ge", "quadrupole_coupling_size_MHz": 16.4, "highest_NQR_line_MHz": 2.63}, "Ge2": {"Vzz_1e21_V_per_m2": 2.87, "asymmetry": 0.83, "isotope": "73Ge", "quadrupole_coupling_size_MHz": 13.6, "highest_NQR_line_MHz": 2.14}}}, "structure": {"cell": {"a": 21.233, "b": 5.67, "c": 7.95, "beta": 109.5}, "sites": [["Ca", "8f", 0.0673, 0.1388, 0.1712], ["Ca", "8f", 0.1701, 0.3765, 0.9025], ["Pd", "8f", 0.0615, 0.3679, 0.5196], ["Pd", "8f", 0.2227, 0.1407, 0.3183], ["Ge", "4e", 0, 0.6388, 0.25], ["Ge", "8f", 0.1695, 0.1279, 0.5606]], "relaxed_in": "r²SCAN", "starting_structure": "a guess, made by putting other elements into another crystal's structure, and relaxing or resizing it with learned potentials"}, "ground_state": {"method": "r²SCAN", "program": "our DFT code", "energy_above_hull_meV_per_atom": 0, "magnetic_order": "none"}, "notes_on_the_results": {"notes": ["The gradient at Pd1 and Pd2 is what is left of large parts that cancel. In our repeats of gradients over 0.3 × 10²¹ V/m² that passed our other checks, our DFT code's and VASP's sizes differed by over a quarter at 3 of 36 sites of Pd and 12 of 55 of Pt.", "At Pd1, Pd2, Ge1 and Ge2, a coarser mesh of k-points may change the gradient by up to a quarter, or by 0.04 × 10²¹ V/m² where it is small.", "Where the asymmetry is near 1, Vzz's sign and axis say little.", "The remaining notes are on the crystal's structure and ground state.", "Learned potentials relaxed some other structures of this formula and put them higher, and DFT didn't calculate them, so one may still be lower."]}, "run_times": {"this_property": ["Our DFT code, r²SCAN single point with electric field gradients, 2 runs (22 atoms): 40 s (200 k-points) and 2.4 min (450 k-points) on 16 vCPUs (Intel Xeon)."]}}